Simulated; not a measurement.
{"formula": "Ru2SbTe3", "space_group": "Pm", "property": "plasma frequency and Fermi velocity", "method": {"name": "r²SCAN", "program": "The DFT code and BoltzTraP2 26.3.1", "known_error": "In our tests on 28 metals, its plasma frequencies missed the measured ones by 13% in the median and were mostly too high, most of all in the magnets Fe and FeSn, at 1.7 and 2.6 times the measured."}, "notes": ["BoltzTraP2 interpolated the bands from 403 irreducible k-points. The sums over the Fermi surface are at 300 K, without spin–orbit coupling. The plasma frequency is Drude's, unscreened. All electrons are taken to have one mean free path λ, which isn't calculated. Correlations that make electrons heavier are left out."], "values": {"plasma_frequency_eV": 2.01, "rms_fermi_velocity_1e5_m_per_s": 3.65, "resistivity_times_mean_free_path_1e-16_ohm_m2": 46.0, "lowest_plasma_frequency_eV": 1.54, "highest_plasma_frequency_eV": 2.61, "resistivity_times_mean_free_path_along_best_axis_1e-16_ohm_m2": 26.0, "resistivity_times_mean_free_path_along_worst_axis_1e-16_ohm_m2": 79.6}, "structure": {"cell": {"a": 5.463, "b": 3.883, "c": 6.484, "beta": 90.48}, "sites": [["Ru", "1a", 0, 0, 0], ["Ru", "1b", 0.4953, 0.5, 0.503], ["Sb", "1a", 0.7837, 0, 0.3589], ["Te", "1a", 0.2031, 0, 0.6325], ["Te", "1b", 0.2832, 0.5, 0.1387], ["Te", "1b", 0.7119, 0.5, 0.8642]], "relaxed_in": "r²SCAN", "starting_structure": "a calculated one from the Open Quantum Materials Database"}, "ground_state": {"method": "r²SCAN", "program": "dft", "energy_above_hull_meV_per_atom": 49, "magnetic_order": "none"}, "notes_on_the_results": {"notes": ["The plasma frequency is 2.61 eV along b, 1.72 at 24° from [10−1] and 1.54 at 14° from [101], with a root mean square of 2.01. On their own k-mesh, these sums have 0.27 states per eV and atom at the Fermi level.", "The resistivity times λ is 26.0 × 10⁻¹⁶ Ω m² along b, 70.4 at 15° from [10−1] and 79.6 at 5° from [101], with a harmonic mean of 46.0."]}, "run_times": {"this_property": ["r²SCAN single point with band energies (6 atoms, 300 k-points, bands at 151 k-points): 30 s on 4 vCPUs (AMD EPYC).", "r²SCAN single point with band energies, 2 runs (6 atoms, 300 k-points): 15 s (bands at 403 k-points) and 20 s (bands at 320 k-points) on 16 vCPUs (AMD EPYC).", "BoltzTraP2, band interpolation and Boltzmann transport, 2 runs (6 atoms): 2 s (2 bands, 151 irreducible k-points) and 3 s (3 bands, 403 irreducible k-points) on 4 vCPUs (AMD EPYC).", "Together these used 12 vCPU-minutes."]}}